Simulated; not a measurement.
{"what": "Modifying a surface, as before an etch: added HBr, on a rearranged form of bare β-Si₃N₄(0001)", "coverage": "14 HBr molecules in the cell, which is 9.3 per nm², or 14/3 for each (1×1) cell of the unreconstructed face", "series": "The coverage changes, through 1, 2, 4, 7, 9 and 14 in the cell.", "method": "Plane-wave PAW DFT in our DFT code, with a smooth cutoff centred on 570 eV, a Γ-centred 2×2 mesh, a dipole correction, and Gaussian smearing of 0.02 eV, extrapolated to zero. Slabs and gases were relaxed in r²SCAN+rVV10. RPBE, rev-vdW-DF2 and HSE06 are single points on the r²SCAN+rVV10 structures and lattice, and of those only rev-vdW-DF2 has dispersion. The cell keeps the untreated lattice, so a modified layer can be strained. Energies have no zero-point, thermal or spin–orbit terms, and none is a barrier. Each slab's energy had a search for lower electronic states, spin-polarised ones included (a lighter one in HSE06). Each gas is the lowest of a few shapes, in each functional's own lowest spin, which needn't be the measured ground state.", "starting_surface": "H₁₈N₆₀Si₄₅, over 149.9 Å². The slab was cut from the bulk crystal, with five atomic planes. Its lowest layers are held at the bulk's places, and their cut bonds are capped with H. Its top was annealed with the learned potential PET-MAD-S 1.6, and r²SCAN+rVV10 then chose among several forms. This is the cleaved face, whose threefold Si and twofold N atoms have states in the gap. The crystal's own narrow channels run straight through the slab, to its held back. All that, and any count in its name, describes the surface as it was first made. A further search with nothing added, on learned potentials and then in DFT, found a rearranged form, which is the start here. Its energy against the first, in eV a cell, is -1.51 in r²SCAN+rVV10, -1.93 in RPBE and -1.71 in rev-vdW-DF2. Back bonds broken: 3 Si–N. New ones: 9 Si–N. Pairs of tetrahedra that share an edge, which may be unusually reactive: 9, against 0 at first. Atoms other than H, N, O, S and halogens that lie over 1.2 Å from the first places that they best match: 3 Si (up to 2.2 Å). A real surface needn't have this form.", "search": "Basin hopping with short anneals, on the learned potentials PET-MAD-XS and PET-MAD-S (1.6), which have no spin, tried 8,878 structures, with the added atoms on the surface, in its bonds and beneath it. From the lowest, 200 more were tried on another learned potential. The lowest from a search that began on the surface as it was first made was a start and a candidate too. The lowest structures with other added elements and at a lower coverage (with whole molecules added) were also tried here, first on a learned potential. The structure shown was missed by this coverage's own search, and made by adding whole molecules to a lower coverage's lowest. The surface's own atoms could move, but none was added or lost. A structure didn't count if a molecule had come off (but for a hydride that hydrogen bonds hold), if two like added atoms had bonded, if one lay among the held atoms, or if it stood over 6 Å above the starting top. DFT calculated 19 of them and relaxed 6, with PET-MAD-S choosing the optimiser's steps. The lowest in this cell needn't be the real surface's form, nor one that it can reach.", "known_errors": "This surface's values haven't been checked against measurements. On elemental metals, r²SCAN+rVV10 overbound 14 measured adatoms by a mean 12% of their bonds (0.41 eV), and RPBE erred by 5%. Against nine measured enthalpies of reactions among main-group gases, the bare electronic energies were off by a mean 2% (0.16 eV) in r²SCAN+rVV10, 8% in RPBE, 5% in rev-vdW-DF2 and 2% in HSE06. Against four of tungsten's fluorides, which also lack spin–orbit coupling, r²SCAN+rVV10 overbound by a mean 7% (0.9 eV). Removal energies haven't been checked against measurements, and aren't etch rates. They can jump by several eV between coverages, with how well the hole heals. Of about 1,600 whose remaining atoms another calculation also reached, a fifth were over 10% lower with the rest in its lowest known form. RPBE's removal energies can be far below the others'. In one test each on Si, TiN and HfO₂, relaxing the slabs in RPBE at its own volume raised them by 1, 5 and 19% (up to 0.65 eV), which closed under a fifth of that difference. A second search, twice as hard and from another seed, ended over 0.05 eV a cell above or below the first in 3 of 78 plain overlayers, and in 33 of 76 rebuilt layers. Those 33 differed by a median 3% of the mean reaction energy (0.04 eV), and four by over 10%. On the same structures and one k-point, VASP differed from our DFT code by a mean 0.7% in both 173 reaction energies (0.01 eV) and 100 removal energies (0.03 eV). Lower structures can still have been missed. A rebuilt layer's shift of levels depends on the structure that its search ended in, which all the methods share. In 76 such layers a second search moved it by a mean 22% (0.24 eV) in r²SCAN+rVV10, and by up to 2 eV, with a change of sign. It moved 78 plain overlayers' shifts by a mean 4%, and seven of those by 0.05 to 0.5 eV.", "lowest_structure_in_r²SCAN+rVV10": "Back bonds broken in the cell: 9. Added atoms that lie beneath a neighbour, other than H on N, O or a halogen: 0. Atoms other than H, N, O, S and halogens that lie over 1.2 Å from the starting places that they best match: 3 Si (up to 2.2 Å). Still whole: 5 of the 14 HBr. New bonds among the surface's own atoms: 3 Si–N. These changes count from the rearranged start. Of the back bonds of the surface as it was first made it breaks fewer (none), so some may only undo that rearrangement.", "reaction_energies_eV (negative is downhill)": [{"reaction": "HBr(g) → HBr(surface, split or whole)", "mean_from_the_starting_surface": {"r²SCAN+rVV10": -2.33, "RPBE": -1.63, "rev-vdW-DF2": -2.12, "HSE06": -2.06}, "methods_on_its_sign": "they agree", "mean_from_9_to_14_in_the_cell": {"r²SCAN+rVV10": -0.23, "RPBE": 0.03, "rev-vdW-DF2": -0.21, "HSE06": -0.06}}], "taking_off_an_atom": {"about": "The energy to take one atom of the surface into the gas, alone or with ligands from within 5 Å. PET-MAD-S ranked up to 12 unlike atoms that have enough within that reach, mostly with only their own and the nearest others, and DFT relaxed what the easiest of those left behind. That had no further search, so each value is an upper bound on its reaction's energy in this cell. A lone atom was taken from a modified site. Bonds and moves are net changes, since a like atom can drop into the hole. Only these products were tried.", "from_this_surface": [{"leaves_as": "SiBr₄(g)", "its_unpaired_electrons_in_r²SCAN+rVV10": 0, "energy_eV": {"r²SCAN+rVV10": 4.34, "RPBE": 2.53, "rev-vdW-DF2": 3.95, "HSE06": 3.62}, "methods_on_the_sign": "they agree", "bonds_cut": {"Si–N": 3, "Si–Br": 1, "Br–H": 4}, "net_bonds_gained_by_the_rest": {"Si–N": 2, "N–H": 2, "Br–H": 2, "Si–Br": -2}, "its_ligands": "It had 1 of its 4 ligands, but by the net change it left 1 of those behind, and took 4 from other atoms.", "atoms_tried": 9, "largest_move_of_the_rest_Å": 5.33, "with_the_rest_in_its_lowest_known_form": {"about": "Another calculation reached a lower structure of the remaining atoms, by taking SiBr₄ off the surface with added HBr (14 in the cell), in another structure of that surface. Getting there from this one may take several hops, which weren't calculated.", "energy_eV": {"r²SCAN+rVV10": 1.78, "RPBE": 0.47, "rev-vdW-DF2": 1.6, "HSE06": 1.13}}}, {"leaves_as": "NH₃(g)", "its_unpaired_electrons_in_r²SCAN+rVV10": 0, "energy_eV": {"r²SCAN+rVV10": 5.35, "RPBE": 3.66, "rev-vdW-DF2": 4.59, "HSE06": 5.02}, "methods_on_the_sign": "they agree", "bonds_cut": {"N–H": 3, "Si–N": 3}, "net_bonds_gained_by_the_rest": {"Si–N": 3}, "its_ligands": "It had none of its 3 ligands, and took 3 from other atoms.", "atoms_tried": 6, "largest_move_of_the_rest_Å": 1.01}]}, "the_modified_layer": {"about": "All in r²SCAN+rVV10, as means over each group. For the surface's own atoms, two numbers are the values before and after the modification. Bonds are judged by distance. A back bond joins two of the starting surface's atoms, other than H and terminal groups, and counts as broken once it's 25% longer or another atom has gone into it. ICOHP (more negative for a stronger covalent bond, and not a bond energy) and the bond order ICOBI come from our DFT code's own, still provisional projection, and compare only between bonds of the same elements. Bader's charges are left out where their basins are in doubt. Löwdin's depend on the projection, and show only trends.", "added_atoms": [{"atoms": "9 Br, bonded to 1 Si", "height_over_those_Å": 1.99, "Bader_charge_e": -0.72, "Löwdin_charge_e": -0.2, "Br–Si": {"length_Å": 2.243, "ICOHP_eV": -6.6, "ICOBI": 0.86}}, {"atoms": "5 Br, bonded to 1 H", "height_over_those_Å": 0.48, "Bader_charge_e": -0.17, "Löwdin_charge_e": -0.13, "Br–H": {"length_Å": 1.43, "ICOHP_eV": -6.86, "ICOBI": 0.92}}, {"atoms": "9 H, bonded to 1 N", "height_over_those_Å": 0.86, "Bader_charge_e": 0.43, "Löwdin_charge_e": 0.32, "H–N": {"length_Å": 1.014, "ICOHP_eV": -8.62, "ICOBI": 0.82}}, {"atoms": "5 H, bonded to 1 Br", "height_over_those_Å": -0.48, "Bader_charge_e": 0.16, "Löwdin_charge_e": 0.2, "H–Br": {"length_Å": 1.43, "ICOHP_eV": -6.86, "ICOBI": 0.92}}], "lowest_and_highest_added_atom_over_the_starting_top_Å": [0.29, 4.67], "mean_distance_to_the_nearest_like_added_atom_Å": {"H": 3.23, "Br": 3.91}, "the_surface's_atoms": [{"atoms": "9 N, bonded to 1 H of the added atoms", "rise_Å": 0.01, "Bader_charge_e": [-2.34, -2.04], "change_of_Löwdin_charge_e": 0.01, "back_bonds_an_atom": {"before": 3.0, "kept": 2.0, "broken": 1.0}, "kept_back_bonds": {"to": "Si", "length_Å": [1.745, 1.695], "ICOHP_eV": [-8.06, -8.58], "ICOBI": [0.827, 0.829]}}, {"atoms": "9 Si, bonded to 1 Br of the added atoms", "rise_Å": 0.22, "Bader_charge_e": [3.09, 3.13], "change_of_Löwdin_charge_e": -0.09, "back_bonds_an_atom": {"before": 3.7, "kept": 2.7, "broken": 1.0, "new": {"N": 0.3}}, "kept_back_bonds": {"to": "N", "length_Å": [1.726, 1.709], "ICOHP_eV": [-8.46, -8.16], "ICOBI": [0.904, 0.807]}}], "broken_back_bonds_in_the_cell": 9, "held_by_hydrogen_bonds_alone": {"HBr": 5}}, "levels_eV": {"about": "The edges are the highest filled and lowest empty levels on the mesh, from the vacuum over the top face. The whole slab's are often states of its untreated back, so the upper half's take only levels with a third or more of their weight above about the starting slab's middle, and can jump by 1 eV or more as a level crosses that share. They are a thin slab's, which may be surface states, and aren't the bulk's ionisation energy or electron affinity.", "edges": {"r²SCAN+rVV10": {"before": {"whole_slab": [-6.38, -3.11], "upper_half": [-6.38, -3.11]}, "after": {"whole_slab": [-6.77, -2.16], "upper_half": [-6.77, -1.84]}}, "HSE06": {"before": {"whole_slab": [-6.97, -2.82], "upper_half": [-6.97, -2.82]}, "after": {"whole_slab": [-7.37, -2.35], "upper_half": [-7.37, -1.71]}}}, "rise_of_the_vacuum_level_over_the_held_atoms'_potential": {"r²SCAN+rVV10": 0.22, "RPBE": 0.2, "rev-vdW-DF2": 0.11, "HSE06": 0.22}}, "other_structures": {"others_that_r²SCAN+rVV10_relaxed_to_within_0.01_to_0.2_eV_a_cell": 0, "some_with_other_sites_or_bonds (which needn't be the next lowest)": [{"r²SCAN+rVV10_energy_above_this_one_eV_a_cell": 1.43, "added_atoms": "10 H bonded to 1 N; 9 Br bonded to 1 Si; 4 Br bonded to 1 H; 4 H bonded to 1 Br; 1 Br held by hydrogen bonds alone. Broken bonds of the surface's own: 9. New ones: 3."}]}, "structure": {"about": "Relaxed in r²SCAN+rVV10, in Cartesian Å, and without its 60 deepest atoms.", "cell": [[13.158, 0.0, 0.0], [-6.579, 11.395, 0.0], [0.0, 0.0, 27.0]], "added": ["Br 8.74 7.62 14.16", "Br 2.02 3.83 14.16", "H 6.10 7.50 14.01", "H -0.53 3.84 14.01", "H -3.28 9.99 13.91", "Br 4.69 7.28 13.89", "Br -2.61 11.25 13.89", "Br -1.96 3.84 13.84", "H 2.08 3.28 12.84", "H 8.87 7.28 12.78", "Br 8.64 5.13 10.99", "Br 6.69 1.34 10.99", "Br 2.08 8.93 10.99", "Br 2.06 1.33 10.99", "Br 4.39 4.92 10.99", "Br -2.18 8.71 10.98", "Br 6.70 8.95 10.98", "Br 10.97 1.13 10.98", "Br 0.11 5.15 10.98", "H 4.58 1.95 9.79", "H 2.60 6.79 9.78", "H 5.98 6.47 9.78", "H -0.60 2.66 9.78", "H -2.01 5.74 9.78", "H 4.55 9.54 9.78", "H -0.59 10.29 9.78", "H -3.94 10.56 9.78", "H 9.22 2.96 9.78"], "others": ["N -4.39 7.60 9.05", "N 2.19 3.80 9.05", "N 8.77 0.00 9.05", "Si 10.47 0.22 9.00", "Si 7.73 1.36 9.00", "Si 1.54 9.82 9.00", "Si 3.89 4.02 9.00", "Si 7.74 8.96 9.00", "Si 1.16 5.16 8.99", "Si -2.69 7.81 8.99", "Si 8.11 6.02 8.99", "Si 1.53 2.23 8.99", "N 8.72 2.73 8.93", "N -4.43 10.32 8.92", "N -0.14 9.99 8.92", "N 4.58 10.07 8.92", "N 6.43 6.20 8.92", "N 4.57 2.48 8.92", "N 2.15 6.52 8.92", "N -0.14 2.40 8.92", "N -2.01 6.27 8.92", "N -2.19 11.39 7.64", "N 4.39 7.60 7.64", "N 10.96 3.80 7.64", "Si 9.25 3.60 7.56", "Si 5.07 9.19 7.56", "Si -1.16 10.01 7.56", "Si 5.07 1.59 7.56", "Si 2.67 7.40 7.56", "Si 5.42 6.21 7.56", "Si -3.91 11.19 7.55", "N 6.79 1.39 7.55", "Si -1.16 2.41 7.55", "N 6.79 8.99 7.55", "N 10.97 1.02 7.55", "Si -1.51 5.38 7.55", "N 8.56 5.18 7.55", "N 1.98 8.98 7.55", "N -2.19 8.62 7.55", "N 4.39 4.82 7.55", "N 1.98 1.38 7.55", "N 0.21 5.19 7.55", "N 8.77 7.60 6.11", "N 2.19 3.80 6.10", "N 8.77 0.00 6.10", "Si 7.74 1.38 6.10", "Si 10.49 0.21 6.10", "Si 1.51 9.81 6.10", "Si 3.91 4.00 6.10", "Si 7.74 8.98 6.10", "Si 1.16 5.18 6.10", "Si 8.09 6.01 6.10", "Si -2.67 7.80 6.10", "Si 1.51 2.21 6.10", "N 6.36 6.19 6.10", "N 8.75 2.79 6.10", "N -4.40 10.39 6.10", "N 4.62 2.42 6.10", "N -0.21 9.98 6.10", "N 4.62 10.02 6.10", "N 2.18 6.59 6.10", "N -0.21 2.39 6.10", "N -1.96 6.22 6.10"]}, "beyond_DFT": {"method": "The RPA is exact exchange and the random-phase approximation's correlation on PBEsol's orbitals, in our DFT code, as single points without spin on the r²SCAN+rVV10 structures, and rSE adds renormalised single excitations. The slabs have one shifted k-point, or 2×2 where that needed a large correction, and 10 Å or more of vacuum, and the response a cutoff of 200 eV, with our DFT code's own corrections for the mesh and that cutoff. A 2×2 mesh moved three such energies by at most 2%, and six with large corrections by 1 to 22% (about 0.02 eV at most). 400 eV moved three on Si(100) by about 1%. These values haven't been checked against measurements.", "k_mesh": "1×1", "reaction": "HBr(g) → HBr(surface, split or whole)", "mean_from_the_starting_surface_eV": {"RPA": -2.19, "RPA+rSE": -2.19}}, "run_times": ["r²SCAN+rVV10 relaxation of the starting surface in our DFT code, with other functionals' single points, 2 runs (123 atoms): 472 to 1,099 s each on 16 vCPUs (AMD EPYC, Intel Xeon).", "r²SCAN+rVV10 relaxations of a gas in our DFT code, with other functionals' single points, 3 runs (2 to 5 atoms): 56 to 320 s each on 8 vCPUs (AMD EPYC, Intel Xeon).", "relaxations with the treatment undone, on the learned potential PET-MAD-S (1.6): 49 s on 16 vCPUs (AMD EPYC 9755).", "HSE06 single points in our DFT code, from r²SCAN+rVV10's states, 2 runs (123 to 151 atoms): 32 to 100 s each on one H100.", "basin hopping on the learned potentials PET-MAD-XS and PET-MAD-S (1.6), 3 runs (151 atoms): 6,731 to 8,865 s each on 16 vCPUs (AMD EPYC, Intel Xeon).", "random changes to structures, with no calculation: 9 s on 4 vCPUs (AMD EPYC).", "relaxations with a learned potential, and not DFT, 4 runs (151 atoms): 1 to 25 s each on one shared H100.", "r²SCAN+rVV10 relaxations of a coverage's candidates in our DFT code, with other functionals' single points, 2 runs (151 atoms): 832 to 1,333 s each on 16 vCPUs (AMD EPYC, AMD EPYC 9755).", "r²SCAN+rVV10 relaxations of the surfaces that products leave behind, in our DFT code, with other functionals' single points (146 atoms): 2,969 s on 16 vCPUs (Intel Xeon 6975P-C).", "the RPA on PBEsol's orbitals, in our DFT code, 2 runs (123 to 151 atoms): 95 s each on one H100.", "the RPA on PBEsol's orbitals, in our DFT code (2 atoms): 13 s on one H200."]}